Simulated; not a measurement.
{"formula": "SrCu3Ti4O12", "space_group": "Im-3", "property": "relaxed structure and formation energy", "method": {"name": "r²SCAN", "program": "dft", "known_error": "On oxides and halides in our tests, it missed measured formation enthalpies by 0.07 eV per atom and volumes by 1% on average. Its competing phases and elements may have used any of our builds. Put on one zero, their energies agreed within 0.13 meV per atom in nine of ten, but about one magnetic run in fifty ended in another state."}, "notes": ["A learned potential took the relaxation's first steps, and DFT finished it. No distortion of lower symmetry was looked for, except any that an order of spins or orbitals brings, so the crystal may be unstable against one.", "The hull is built from a list of measured and predicted phases of these elements, in the same method. Most of those were relaxed by a learned potential and then loosely by DFT, which in a few left the potential's cell as it was.", "In our tests the cohesive energies of 22 transition metals missed by 0.4 eV per atom on average, and a compound carries its elements' errors in proportion.", "The formation energy is relative to fcc Sr (ferromagnetic in r²SCAN, unlike the real metal; the moments lower that metal by about 8 meV per Sr atom), fcc Cu, ω-Ti (lower in r²SCAN than its usual form) and O₂ molecules.", "Our list of phases has no other structure of this formula, so none was compared.", "The relaxed crystal is itself among the listed phases, one from the Materials Project.", "Its gap is called direct or indirect in the zone of the magnetic cell, which is twice as large as the crystal's primitive cell and folds its bands.", "r²SCAN can choose the wrong magnetic order, or give one to a crystal that really has none."], "caution": "Some of these results are doubtful; see the notes after them.", "structure": {"cell": {"a": 7.425}, "sites": [["Sr", "2a", 0, 0, 0], ["Cu", "6b", 0, 0.5, 0.5], ["Ti", "8c", 0.25, 0.25, 0.25], ["O", "24g", 0, 0.1798, 0.3053]], "relaxed_in": "r²SCAN", "before_relaxation": {"source": "a calculated one from the Materials Project", "space_group": "Im-3", "cell": {"a": 7.5}, "sites": [["Sr", "2a", 0, 0, 0], ["Cu", "6b", 0, 0.5, 0.5], ["Ti", "8c", 0.25, 0.25, 0.25], ["O", "24g", 0, 0.1794, 0.305]]}}, "values": {"formation_energy_eV_per_atom": -2.571, "energy_above_hull_meV_per_atom": 20, "cohesive_energy_eV_per_atom": 5.89, "band_gap_eV": 1.24, "gap_is_direct": false, "least_direct_gap_eV": 1.29, "density_g_per_cm3": 5.37, "volume_Å3_per_atom": 10.23, "magnetic_order": "antiferromagnetic", "kind_of_order_is_decided_in_this_method": true, "net_moment_μB_per_formula_unit": 0.0, "dimensions_of_bonding": 3, "is_polar": false, "nearest_neighbours_Å": {"Cu–O": 1.97, "Ti–O": 1.97, "Sr–O": 2.63}, "neighbours": {"Sr": "12 O at 2.63 Å [SrO₁₂ icosahedron]", "Cu": "8 O (4 at 1.97 and 4 at 2.78 Å) [CuO₄ square, angles 85 to 95°; 4 more O at 3.29 Å]", "Ti": "6 O at 1.97 Å [TiO₆ octahedron]", "O": "2 Cu at 1.97 and 2.78 Å, 2 Ti at 1.97 Å and 1 Sr at 2.63 Å"}, "shortest_distances_of_other_pairs_Å": {"Sr–Ti": 3.22, "Cu–Ti": 3.22, "Sr–Cu": 3.71, "Cu–Cu": 3.71, "Ti–Ti": 3.71}, "lowest_mixture_of_other_formulas": [{"formula": "TiO2", "space_group": "I4_1/amd", "share_of_atoms": 0.45, "formation_energy_eV_per_atom": -3.326, "structure_is_from": "the Materials Project"}, {"formula": "CuO", "space_group": "C2/c", "share_of_atoms": 0.3, "formation_energy_eV_per_atom": -0.771, "structure_is_from": "the Materials Project"}, {"formula": "SrTiO3", "space_group": "I4/mcm", "share_of_atoms": 0.25, "formation_energy_eV_per_atom": -3.454, "structure_is_from": "the Materials Project"}], "energy_above_that_mixture_meV_per_atom": 20}, "notes_on_the_results": {"notes": ["Through its 12 O, Sr shares faces with 8 Ti, edges with 6 Cu, and corners with 12 Cu. Through its 8 O, Cu shares edges with 2 Sr, 4 Cu and 8 Ti, and corners with 4 Sr. Through its 6 O, Ti shares faces with 2 Sr, edges with 6 Cu, and corners with 6 Ti (Ti–O–Ti 141°).", "The TiO₂ in the mixture lies 14 meV per atom below its usual form, which is in space group P4_2/mnm (COD 9001681).", "Without a U, the gap in r²SCAN of a compound with moments on an open d shell can be several times too narrow."]}, "run_times": {"relaxation_and_ground_state": ["The learned potential PET-MAD, first guess at the structure, which DFT may not use (20 atoms): 11 s on 4 vCPUs (Intel Xeon).", "r²SCAN single point, 3 runs (spin-polarised): from 9 s (20 atoms, 4×4×4 k-mesh) to 29 s (40 atoms, 108 k-points) on 4 vCPUs, summing to 56 s.", "r²SCAN relaxation (20 atoms, 5×5×5 k-mesh, spin-polarised, 5 steps): 27 s on 4 vCPUs (Intel Xeon Platinum 8259CL).", "r²SCAN single point, 3 runs (20 atoms, light settings): from 7 s (5×5×5 k-mesh) to 12 s (108 k-points, spin-polarised) on 4 vCPUs (AMD EPYC), summing to 30 s.", "r²SCAN single point, 3 runs (spin-polarised, light settings): from 8 s (20 atoms, 5×5×5 k-mesh) to 17 s (40 atoms, 54 k-points) on 16 vCPUs (AMD EPYC), summing to 35 s.", "r²SCAN single point with band energies, 2 runs (40 atoms, 108 k-points, spin-polarised): 23 s (bands at 10 k-points) and 28 s (bands at 17 k-points) on 16 vCPUs (AMD EPYC).", "Together these used 31 vCPU-minutes."]}}